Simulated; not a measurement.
{"formula": "KNaGdNbO5", "space_group": "P4/nmm", "property": "effective masses", "method": {"name": "r²SCAN without spin–orbit coupling or phonons, as the bare bands' conductivity masses, averaged over each edge's carriers at 300 K", "program": "The DFT code and BoltzTraP2 26.3.1", "known_error": "We have no test on magnets, whose masses depend strongly on the functional."}, "notes": ["A carrier's mass is the harmonic mean over directions.", "The distance to the next band is the least at one k-point, among the states within 0.1 eV of the edge.", "A density-of-states mass is that of one band with both spins which would hold as many carriers.", "Spin–orbit coupling on its heavy atoms can change the masses markedly.", "The moments are held in their order, which a real crystal may have lost at 300 K. Another order, even of nearly the same energy, can halve or double a heavy mass.", "Values are capped at 50 mₑ. A heavier mass is only rough, and the interpolation's noise can make it far too light.", "The remaining notes are on the crystal's structure and ground state.", "In a wide-gap oxide of Ti, V, Nb, Ta, Mo or W, the gap in r²SCAN is typically 0 to 15% below the measured edge of absorption, by our tests.", "r²SCAN can choose the wrong magnetic order, or give one to a crystal that really has none."], "caution": "The crystal's structure or ground state is in some doubt; see the notes after the results.", "values": {"electron_mass_mₑ": 0.87, "electron_masses_by_direction_mₑ": {"in the ab plane": 0.78, "along c": 1.1}, "electron_density_of_states_mass_mₑ": 0.55, "effective_density_of_conduction_states_at_300_K_per_cm3": 1e+19, "conduction_bottom_at": "Z", "distance_to_the_next_conduction_band_of_its_spin_eV": 0.17, "distance_to_the_conduction_bottom_of_the_other_spin_eV": 0.16, "hole_mass_mₑ": 1.4, "hole_masses_by_direction_mₑ": {"in the ab plane": 0.94, "along c": "over 50"}, "hole_density_of_states_mass_mₑ": 1.8, "effective_density_of_valence_states_at_300_K_per_cm3": 5.9e+19, "valence_top_at": "Γ", "distance_to_the_next_valence_band_of_its_spin_eV": 0.63, "distance_to_the_valence_top_of_the_other_spin_eV": 0.58}, "structure": {"origin_choice": 2, "cell": {"a": 5.659, "c": 8.219}, "sites": [["K", "2a", 0.75, 0.25, 0], ["Na", "2c", 0.25, 0.25, 0.2415], ["Gd", "2b", 0.75, 0.25, 0.5], ["Nb", "2c", 0.25, 0.25, 0.74], ["O", "2c", 0.25, 0.25, 0.9643], ["O", "8j", 0.0179, 0.0179, 0.6675]], "relaxed_in": "r²SCAN", "starting_structure": "a calculated one from the Materials Project"}, "ground_state": {"method": "r²SCAN", "program": "dft", "energy_above_hull_meV_per_atom": 0, "magnetic_order": "ferromagnetic", "kind_of_order_is_decided_in_this_method": false}, "notes_on_the_results": {"notes": ["The valence band comes within 0.02 eV of its top at Z too.", "Holes, whose edge lies at Γ: 0.94 mₑ in the ab plane and 40000 along c, with a harmonic mean of 1.41. Their band comes within 0.02 eV of that edge at Z, where the gap counts as direct. Their density-of-states mass, that of one band with both spins which would hold as many carriers as all their valleys do, is 1.78 mₑ. At the edge's own wavevector, the next band of its spin lies 0.70 eV lower. Among the states within 0.1 eV of the edge, that vertical distance falls to about 0.63 eV. The other spin's edge lies about 0.58 eV lower.", "The remaining notes are on the crystal's structure and ground state.", "The magnetic order is undecided, since the lowest states are too close to rank with confidence.", "The gap depends on the order: in r²SCAN and on the same k-points, another state, with opposed spins and no net moment, has a gap that is 0.31 eV wider."]}, "run_times": {"this_property": ["r²SCAN single point with band energies, 5 runs (18 atoms, 150 k-points, spin-polarised): from 16 s (bands at 30 k-points) to 36 s (bands at 320 k-points) on 16 vCPUs (AMD EPYC), summing to 2.3 min.", "BoltzTraP2, band interpolation and Boltzmann transport (18 atoms, 6 bands, 164 irreducible k-points): 4 s on 4 vCPUs (Intel Xeon).", "Together these used 37 vCPU-minutes."]}}